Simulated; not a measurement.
{"formula": "Pd2PtAg", "space_group": "Cmmm", "property": "phonon-limited electrical resistivity", "method": {"name": "Harmonic phonons and their coupling to the electrons by linear response in r²SCAN, without spin–orbit coupling, and then the Boltzmann equation, whose result our own script scales to the converged plasma energy", "program": "dft", "known_error": "In our tests it gave 0.35 to 1.6 times the measured resistivities of 37 compounds, and typically 0.85 times."}, "notes": ["Pd and Pt are ordered here on sites with like surroundings, over which a real sample may mix them at random. The resistivity is the ordered model's. Scattering by disorder is left out, and can far outweigh the phonons', so the disordered alloy's may be many times higher.", "The mesh of phonons stands for a supercell 11 Å wide. The electrons' smearing of 0.4 eV, with which the phonons were calculated, can hide a weak charge-density wave. For the sums over the Fermi surface, the phonons and their coupling were interpolated onto a much denser mesh.", "The resistivity that is given without an axis is the inverse of the conductivity's mean over directions, the mean free path is a mean too, and the plasma energy a root mean square.", "Spin fluctuations are left out, and if they are strong here they would add to the resistivity. Spin–orbit coupling is left out, which may matter with Pt.", "In our tests on 20 superconductors, λ in r²SCAN was typically 1.5 times the value inferred from experiment."], "structure": {"cell": {"a": 5.629, "b": 7.932, "c": 2.767}, "sites": [["Pd", "4e", 0.25, 0.25, 0], ["Pt", "2c", 0.5, 0, 0.5], ["Ag", "2d", 0, 0, 0.5]], "relaxed_in": "r²SCAN", "starting_structure": "a calculated one, made by putting other elements into a structure from the Materials Project or the Crystallography Open Database and relaxing it with the learned potential PET-OMat"}, "values": {"resistivity_300K_microohm_cm": 8.6, "resistivity_by_axis_300K_microohm_cm": {"a": 9.2, "b": 10, "c": 7.1}, "resistivity_rise_300K_percent_per_K": 0.35, "resistivity_77K_microohm_cm": 1.6, "resistivity_of_8nm_wire_along_best_of_three_axes_300K_microohm_cm": 11, "current_weighted_mean_free_path_300K_nm": 9.3, "drude_lifetime_300K_fs": 14, "electronic_thermal_conductivity_by_wiedemann_franz_300K_W_per_m_K": 85, "plasma_energy_eV": 6.4, "plasma_energy_by_axis_eV": {"a": 5.8, "b": 5.9, "c": 7.4}, "root_mean_square_fermi_speed_1e6_m_per_s": 0.49, "states_of_both_spins_at_fermi_level_per_eV_per_atom": 1.02, "electron_phonon_coupling_lambda": 0.28, "transport_electron_phonon_coupling": 0.32, "phonon_energy_below_which_half_of_the_transport_coupling_lies_meV": 13, "phonon_energy_below_which_half_of_the_resistivity_at_77K_lies_meV": 12}, "ground_state": {"method": "r²SCAN", "program": "dft", "energy_above_hull_meV_per_atom": 0, "magnetic_order": "none"}, "notes_on_the_results": {"notes": ["In μΩ cm, the resistivity is 1207 times the transport coupling, λ_tr, over the square of the plasma energy in eV, times 0.97 for how fully 300 K excites the phonons, and times 0.95 for the rest: the current favours the states that scatter least, and the bands change within kT of the Fermi level. The rise with temperature and the value at 77 K are by Ziman's formula, which at 77 K lay 10 to 80% above the full Boltzmann equation in our tests.", "The wire is a square one along c, the best of three directions at right angles, whose walls scatter every electron diffusely. Wires in other directions may differ: in our two tests on cubic metals, they gave up to 7% more in NiAl, and about twice as much in ReO₃.", "The mean free path isn't scaled to the converged plasma energy, and its convergence with the mesh for the Fermi surface wasn't checked. With an eighth of the points on the mesh for the Fermi surface, the resistivity comes out 2% lower, and changes by up to 3% along single directions, and the wire's differs by under 1%. The full mesh's density of states is within 3% of the converged one. The phonons' own mesh wasn't refined."]}, "run_times": {"this_property": ["r²SCAN single point (4 atoms, 128 k-points): 8 s on 4 vCPUs (Intel Xeon).", "r²SCAN relaxation (4 atoms, 600 k-points, 4 steps): 19 s on 4 vCPUs (Intel Xeon).", "r²SCAN relaxation (4 atoms, 3,264 k-points, 4 steps): 29 s on 16 vCPUs (Intel Xeon).", "r²SCAN DFPT electron–phonon coupling with its ground state, Boltzmann resistivity and Eliashberg equations (4 atoms, 432 k-points, 16-point q-mesh, 8,192-point fine k- and q-mesh): 19 min on 16 vCPUs (Intel Xeon).", "Together these used 5.3 vCPU-hours."]}}